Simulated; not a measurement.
{"formula": "RuPd4Al5", "space_group": "P4/mmm", "property": "relaxed structure and formation energy", "method": {"name": "r²SCAN", "program": "dft", "known_error": "On alloys and other crystals with few anions or none in our tests, it missed measured formation enthalpies by 0.05 eV per atom and volumes by 1.5% on average. Its competing phases and elements may have used any of our builds. Put on one zero, their energies agreed within 0.13 meV per atom in nine of ten, but about one magnetic run in fifty ended in another state."}, "notes": ["A learned potential took the relaxation's first steps, and DFT finished it. No distortion of lower symmetry was looked for, except any that an order of spins or orbitals brings, so the crystal may be unstable against one.", "The hull is built from a list of measured and predicted phases of these elements, in the same method. Most of those were relaxed by a learned potential and then loosely by DFT, which in a few left the potential's cell as it was.", "In our tests the cohesive energies of 22 transition metals missed by 0.4 eV per atom on average, and a compound carries its elements' errors in proportion.", "The states at the Fermi level are averaged over about 0.1 eV.", "A label such as Pd1 counts that element's sites, in the structure's order.", "The formation energy is relative to hcp Ru, fcc Pd (ferromagnetic in r²SCAN, unlike the real metal; the moments lower that metal by about 10 meV per Pd atom) and fcc Al.", "Our list of phases has no other structure of this formula, so none was compared."], "values": {"formation_energy_eV_per_atom": -0.89, "energy_above_hull_meV_per_atom": 27, "cohesive_energy_eV_per_atom": 4.96, "band_gap_eV": 0.0, "states_at_fermi_level_per_eV_per_atom": 0.25, "unenhanced_sommerfeld_coefficient_mJ_per_K2_per_mol_of_atoms": 0.59, "density_g_per_cm3": 7.85, "volume_Å3_per_atom": 13.99, "magnetic_order": "none", "dimensions_of_bonding": 3, "is_polar": false, "nearest_neighbours_Å": {"Ru–Al": 2.56, "Pd–Al": 2.62}, "neighbours": {"Ru": "8 Al at 2.56 Å, 2 Pd at 2.98 Å and 4 Ru at 3.04 Å", "Pd1": "8 Al (4 at 2.63 and 4 at 2.68 Å), 1 Ru at 2.98 Å and 5 Pd (1 at 3.01 and 4 at 3.04 Å)", "Pd2": "8 Al (4 at 2.62 and 4 at 2.66 Å) and 6 Pd (1 at 3.01, 4 at 3.04 and 1 at 3.13 Å)", "Al1": "8 Pd at 2.66 Å and 6 Al (4 at 3.04 and 2 at 3.06 Å)", "Al2": "4 Ru at 2.56 Å, 4 Pd at 2.68 Å and 6 Al (1 at 2.77, 4 at 3.04 and 1 at 3.12 Å)", "Al3": "8 Pd (4 at 2.62 and 4 at 2.63 Å) and 6 Al (4 at 3.04, 1 at 3.06 and 1 at 3.12 Å)"}, "lowest_mixture_of_other_formulas": [{"formula": "PdAl", "space_group": "P2_13", "share_of_atoms": 0.6, "formation_energy_eV_per_atom": -0.926, "structure_is_from": "the Materials Project"}, {"formula": "RuPdAl2", "space_group": "P4/mmm", "share_of_atoms": 0.4, "formation_energy_eV_per_atom": -0.903, "structure_is_from": "Alexandria"}], "energy_above_that_mixture_meV_per_atom": 27}, "structure": {"cell": {"a": 3.042, "c": 15.118}, "sites": [["Ru", "1a", 0, 0, 0], ["Pd", "2g", 0, 0, 0.1974], ["Pd", "2g", 0, 0, 0.3966], ["Al", "1d", 0.5, 0.5, 0.5], ["Al", "2h", 0.5, 0.5, 0.0917], ["Al", "2h", 0.5, 0.5, 0.2979]], "relaxed_in": "r²SCAN", "before_relaxation": {"source": "a calculated one from the Alexandria database", "space_group": "P4/mmm", "cell": {"a": 3.072, "c": 15.171}, "sites": [["Ru", "1a", 0, 0, 0], ["Pd", "2g", 0, 0, 0.1976], ["Pd", "2g", 0, 0, 0.397], ["Al", "1d", 0.5, 0.5, 0.5], ["Al", "2h", 0.5, 0.5, 0.0923], ["Al", "2h", 0.5, 0.5, 0.2987]]}}, "notes_on_the_results": {"notes": ["No lower state came from starting with parallel spins."]}, "run_times": {"relaxation_and_ground_state": ["The learned potential PET-MAD, first guess at the structure, which DFT may not use (10 atoms): 15 s on 4 vCPUs (AMD EPYC).", "r²SCAN single point, 5 runs (10 atoms): from 8 s (256 k-points, light settings) to 18 s (676 k-points) on 4 vCPUs (AMD EPYC), summing to 60 s.", "r²SCAN relaxation (10 atoms, 288 k-points, 5 steps): 18 s on 4 vCPUs (AMD EPYC).", "r²SCAN single point with band energies (10 atoms, 324 k-points, bands at 162 k-points): 8 s on 16 vCPUs (AMD EPYC).", "Together these used 8.3 vCPU-minutes."]}}